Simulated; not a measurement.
{"formula": "AgCu(NH3)4(SCN)3", "space_group": "C2/m", "property": "electric field gradients and quadrupole couplings", "method": {"name": "r²SCAN+rVV10", "program": "dft", "known_error": "In our tests on 74 crystals, none a known magnet or with a U, 83 quadrupole couplings lay typically 10% from the measured ones, but small ones can be far off, and in four salts with nearly degenerate d orbitals Fe's Mössbauer splittings were mostly 1.6 to 3 times too large."}, "notes": ["The gradients are for atoms at rest. Vzz is the tensor's principal value of largest size. A coupling is the size of eQVzz/h, for the isotope's tabulated quadrupole moment Q (Stone, IAEA, INDC(NDS)-0833, 2021). A site's number counts its element's sites in the structure's order.", "The gradients are those of the magnetic state, whose order, uneven filling of the orbitals or slight distortion can give a site a gradient or an asymmetry that the structure's symmetry forbids. Where it makes a site's atoms differ, the largest is given. An NQR line leaves out the hyperfine field of that order, which would split it.", "Our tests had no ²H, and no ¹⁴N in a molecule. Where water or a CH₃, NH₃ or NH₄ group turns, a measured coupling is an average, and can be far smaller.", "The remaining notes are on the crystal's structure and ground state.", "Without a U, the gap in r²SCAN+rVV10 of a compound with moments on an open d shell can be several times too narrow.", "r²SCAN+rVV10 can choose the wrong magnetic order, or give one to a crystal that really has none."], "caution": "Some of these results are doubtful; see the notes after them.", "structure": {"cell": {"a": 11.422, "b": 20.814, "c": 5.38, "beta": 108.13}, "sites": [["Ag", "4g", 0, 0.0713, 0], ["Cu", "4g", 0, 0.3347, 0], ["C", "4i", 0.2736, 0, 0.2243], ["C", "8j", 0.237, 0.1572, 0.0304], ["N", "4i", 0.3589, 0, 0.1464], ["N", "8j", 0.0773, 0.405, 0.2577], ["N", "8j", 0.084, 0.266, 0.2582], ["N", "8j", 0.1782, 0.3282, 0.7891], ["H", "8j", 0.0098, 0.4373, 0.2574], ["H", "8j", 0.0267, 0.2279, 0.251], ["H", "8j", 0.1124, 0.2824, 0.4467], ["H", "8j", 0.1177, 0.3891, 0.4441], ["H", "8j", 0.1421, 0.4296, 0.2019], ["H", "8j", 0.16, 0.2484, 0.2207], ["S", "4i", 0.1591, 0, 0.3484], ["S", "8j", 0.124, 0.1379, 0.7693]], "relaxed_in": "r²SCAN+rVV10", "starting_structure": "a measured one from the Crystallography Open Database"}, "values": {"sites": {"Ag": {"Vzz_1e21_V_per_m2": 2.64, "asymmetry": 0.84}, "Cu": {"Vzz_1e21_V_per_m2": -6.72, "asymmetry": 0.09, "Vzz_axis": "at 89° to its shortest bond (to N)", "isotope": "63Cu", "quadrupole_coupling_size_MHz": 35.7, "highest_NQR_line_MHz": 17.9}, "C1": {"Vzz_1e21_V_per_m2": -3.22, "asymmetry": 0.02}, "C2": {"Vzz_1e21_V_per_m2": -3.3, "asymmetry": 0.01}, "N1": {"Vzz_1e21_V_per_m2": -4.95, "asymmetry": 0.14, "isotope": "14N", "quadrupole_coupling_size_MHz": 2.45, "highest_NQR_line_MHz": 1.92}, "N2": {"Vzz_1e21_V_per_m2": -4.58, "asymmetry": 0.07, "isotope": "14N", "quadrupole_coupling_size_MHz": 2.27, "highest_NQR_line_MHz": 1.74}, "N3": {"Vzz_1e21_V_per_m2": -4.62, "asymmetry": 0.22, "isotope": "14N", "quadrupole_coupling_size_MHz": 2.28, "highest_NQR_line_MHz": 1.84}, "N4": {"Vzz_1e21_V_per_m2": -4.74, "asymmetry": 0.12, "isotope": "14N", "quadrupole_coupling_size_MHz": 2.34, "highest_NQR_line_MHz": 1.83}, "H1": {"Vzz_1e21_V_per_m2": 3.24, "asymmetry": 0.08, "isotope": "2H", "quadrupole_coupling_size_MHz": 0.224, "highest_NQR_line_MHz": 0.173}, "H2": {"Vzz_1e21_V_per_m2": 3.34, "asymmetry": 0.08, "isotope": "2H", "quadrupole_coupling_size_MHz": 0.231, "highest_NQR_line_MHz": 0.178}, "H3": {"Vzz_1e21_V_per_m2": 3.12, "asymmetry": 0.08, "isotope": "2H", "quadrupole_coupling_size_MHz": 0.215, "highest_NQR_line_MHz": 0.166}, "H4": {"Vzz_1e21_V_per_m2": 3.33, "asymmetry": 0.07, "isotope": "2H", "quadrupole_coupling_size_MHz": 0.23, "highest_NQR_line_MHz": 0.176}, "H5": {"Vzz_1e21_V_per_m2": 3.43, "asymmetry": 0.06, "isotope": "2H", "quadrupole_coupling_size_MHz": 0.237, "highest_NQR_line_MHz": 0.181}, "H6": {"Vzz_1e21_V_per_m2": 3.49, "asymmetry": 0.08, "isotope": "2H", "quadrupole_coupling_size_MHz": 0.241, "highest_NQR_line_MHz": 0.186}, "S1": {"Vzz_1e21_V_per_m2": 20.0, "asymmetry": 0.24, "isotope": "33S", "quadrupole_coupling_size_MHz": 33.6, "highest_NQR_line_MHz": 17.0}, "S2": {"Vzz_1e21_V_per_m2": 20.4, "asymmetry": 0.3, "isotope": "33S", "quadrupole_coupling_size_MHz": 34.3, "highest_NQR_line_MHz": 17.4}}}, "ground_state": {"method": "r²SCAN+rVV10", "program": "dft", "energy_above_hull_meV_per_atom": 93, "magnetic_order": "antiferromagnetic", "kind_of_order_is_decided_in_this_method": false}, "notes_on_the_results": {"notes": ["By Löwdin's projections, Cu's d orbitals hold 9.35 electrons, and dxy + dx²−y² − (dxz + dyz)/2 − dz² is −0.56, with z along the axis of Vzz. These counts move charge from anions to cations, so they compare only between sites with like neighbours, and to about 0.03 electron. A positive imbalance makes Vzz more positive, but uneven p orbitals, which aren't counted, often outweigh it.", "Where the asymmetry is near 1, Vzz's sign and axis say little.", "The remaining notes are on the crystal's structure and ground state.", "Its volume ends 6% smaller than in the measured structure from which it began. The calculation leaves out thermal and zero-point expansion.", "The magnetic order is undecided, since the lowest states are too close to rank with confidence.", "The gap depends on the order: in r²SCAN+rVV10 and on the same k-points, another state, with a net moment of 1.0 μB per formula unit, has a gap that is 0.10 eV narrower."]}, "run_times": {"this_property": ["r²SCAN+rVV10 single point with electric field gradients (54 atoms, 63 k-points, spin-polarised): 2.2 min on 16 vCPUs (Intel Xeon).", "r²SCAN+rVV10 single point (54 atoms, 63 k-points, spin-polarised): 3.9 min on 16 vCPUs (Intel Xeon).", "Together these used 97 vCPU-minutes."]}}